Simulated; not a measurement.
{"formula": "SrSnO3", "space_group": "Imma", "property": "electric field gradients and quadrupole couplings", "method": {"name": "r²SCAN", "program": "dft", "known_error": "In our tests on 74 crystals, 83 quadrupole couplings of various elements lay typically 10% from the measured ones, and within 25% four times in five, though small ones can be far off."}, "notes": ["The gradients are for atoms at rest. Vzz is the tensor's principal value of largest size. A coupling is the size of eQVzz/h, for the isotope's tabulated quadrupole moment Q (Stone, IAEA, INDC(NDS)-0833, 2021). A site's number counts its element's sites in the structure's order.", "Spin–orbit coupling is left out, which can move the gradients at and beside Sn. In our tests it moved some heavy elements' by next to nothing, and Bi's in Bi₂Se₃ by over half.", "The remaining notes are on the crystal's structure and ground state.", "The gap in r²SCAN is typically 20 to 30% too narrow, by our tests."], "structure": {"cell": {"a": 5.717, "b": 8.05, "c": 5.763}, "sites": [["Sr", "4e", 0, 0.25, 0.4927], ["Sn", "4a", 0, 0, 0], ["O", "4e", 0, 0.25, 0.9267], ["O", "8g", 0.25, 0.0402, 0.25]], "relaxed_in": "r²SCAN", "starting_structure": "a calculated one from the Materials Project"}, "values": {"sites": {"Sr": {"Vzz_1e21_V_per_m2": -4.24, "asymmetry": 0.47, "isotope": "87Sr", "quadrupole_coupling_size_MHz": 31.2, "highest_NQR_line_MHz": 5.11}, "Sn": {"Vzz_1e21_V_per_m2": 0.92, "asymmetry": 0.67}, "O1": {"Vzz_1e21_V_per_m2": 9.4, "asymmetry": 0.03, "Vzz_axis": "along b (towards a neighbouring Sn)", "isotope": "17O", "quadrupole_coupling_size_MHz": 5.82, "highest_NQR_line_MHz": 1.75}, "O2": {"Vzz_1e21_V_per_m2": 9.32, "asymmetry": 0.03, "Vzz_axis": "towards a neighbouring Sn", "isotope": "17O", "quadrupole_coupling_size_MHz": 5.77, "highest_NQR_line_MHz": 1.73}}}, "measured": ["Measured on SrSnO3 (Pnma): field gradient asymmetry 0.73 (for Sr, by nuclear magnetic resonance).", "Measured on SrSnO3 (Pnma): quadrupole coupling 31.6 MHz (for Sr, for ⁸⁷Sr, by nuclear magnetic resonance)."], "ground_state": {"method": "r²SCAN", "program": "dft", "energy_above_hull_meV_per_atom": 0, "magnetic_order": "none"}, "notes_on_the_results": {"notes": ["By Löwdin's projections, O1's p orbital along the axis of Vzz holds 1.53 electrons, and the two across it 1.78 each on average; O2's p orbital along the axis of Vzz holds 1.54 electrons, and the two across it 1.78 each on average. These counts move charge from anions to cations, so they compare only between sites with like neighbours, and to about 0.03 electron. They can explain a change of tens of percent in a gradient, but no smaller one."]}, "run_times": {"this_property": ["r²SCAN single point with electric field gradients (10 atoms, 300 k-points): 22 s on 4 vCPUs (Intel Xeon).", "r²SCAN single point (10 atoms, 300 k-points): 8 s on 4 vCPUs (AMD EPYC).", "Together these used 2.0 vCPU-minutes."]}}